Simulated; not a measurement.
{"formula": "Cs2PdCl4", "space_group": "P4/mmm", "property": "electric field gradients and quadrupole couplings", "method": {"name": "r²SCAN+rVV10", "program": "dft", "known_error": "In our tests on 74 crystals, 83 quadrupole couplings of various elements lay typically 10% from the measured ones, and within 25% four times in five, though small ones can be far off."}, "notes": ["The gradients are for atoms at rest. Vzz is the tensor's principal value of largest size. A coupling is the size of eQVzz/h, for the isotope's tabulated quadrupole moment Q (Stone, IAEA, INDC(NDS)-0833, 2021).", "The remaining notes are on the crystal's structure and ground state.", "In our tests on compounds of Rh, Ir, Pd, Pt or Au with oxygen or a halogen, the gap in r²SCAN+rVV10 was typically 30 to 50% narrower than HSE06's, which may itself be too wide."], "structure": {"cell": {"a": 7.395, "c": 4.604}, "sites": [["Cs", "2e", 0, 0.5, 0.5], ["Pd", "1a", 0, 0, 0], ["Cl", "4j", 0.2218, 0.2218, 0]], "relaxed_in": "r²SCAN+rVV10", "starting_structure": "a measured one from the Crystallography Open Database"}, "values": {"sites": {"Cs": {"Vzz_1e21_V_per_m2": 4.77, "asymmetry": 0.71, "isotope": "133Cs", "quadrupole_coupling_size_MHz": 0.396, "highest_NQR_line_MHz": 0.08}, "Pd": {"Vzz_1e21_V_per_m2": null}, "Cl": {"Vzz_1e21_V_per_m2": 18.0, "asymmetry": 0.18, "Vzz_axis": "at right angles to c (towards a neighbouring Pd)", "isotope": "35Cl", "quadrupole_coupling_size_MHz": 35.6, "highest_NQR_line_MHz": 17.9}}}, "ground_state": {"method": "r²SCAN+rVV10", "program": "dft", "energy_above_hull_meV_per_atom": 8, "magnetic_order": "none"}, "notes_on_the_results": {"notes": ["In 10²¹ V/m², Vzz comes out as −18.3 (asymmetry 0.00) at Pd. That isn't given as a value, since it's what is left of large parts that cancel, on which our codes have disagreed.", "By Löwdin's projections, Cl's p orbital along the axis of Vzz holds 1.63 electrons, and the two across it 1.88 each on average. These counts move charge from anions to cations, so they compare only between sites with like neighbours, and to about 0.03 electron. In our tests such counts followed large changes of a gradient, but not always those of about 10%.", "The remaining notes are on the crystal's structure and ground state.", "The crystal's relaxation began in space group Cmcm with 14 atoms in the primitive cell, and ended within 0.03 Å of the higher symmetry of space group P4/mmm."]}, "run_times": {"this_property": ["r²SCAN+rVV10 single point with electric field gradients (7 atoms, 144 k-points): 13 s on 4 vCPUs (AMD EPYC).", "r²SCAN+rVV10 single point (7 atoms, 144 k-points): 13 s on 4 vCPUs (AMD EPYC).", "Together these used 1.7 vCPU-minutes."]}}